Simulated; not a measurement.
{"formula": "MnTa2O6", "space_group": "Pbcn", "property": "band gap", "method": {"name": "HSE06, without phonons or spin–orbit coupling, but for the values that name the coupling", "program": "dft", "known_error": "In our tests on 44 magnetic insulators of 3d metals, HSE06 missed the measured gap, mostly an edge of absorption, by 0.7 eV on average, and was usually too wide."}, "notes": ["HSE06's band edges were sought on its k-mesh, at points where the ground state's bands lie at or near their edges, and where its own levels pointed to a narrower gap. So a place that symmetry doesn't fix is usually taken from those bands, and is only rough.", "Excitations within a partly filled d shell can absorb light far below this gap.", "That is with the moments along c, and is only an estimate, since a magnet's band edges may be other states in the two methods.", "Coordinates of k are in the reciprocal axes of the conventional cell.", "The remaining notes are on the crystal's structure and ground state.", "r²SCAN+U can choose the wrong magnetic order, or give one to a crystal that really has none."], "values": {"band_gap_eV": 4.14, "gap_type": "direct", "valence_top_at": "near k = (0, 0, 0.4)", "conduction_bottom_at": "near k = (0, 0, 0.4)", "least_direct_gap_eV": 4.14, "band_gap_with_spin_orbit_eV": 4.11, "sizes_of_the_largest_moments_within_atomic_spheres_μB": {"Mn": 4.25}}, "structure": {"cell": {"a": 14.458, "b": 5.787, "c": 5.091}, "sites": [["Mn", "4c", 0, 0.1732, 0.25], ["Ta", "8d", 0.1624, 0.3234, 0.7354], ["O", "8d", 0.0821, 0.1172, 0.5956], ["O", "8d", 0.0996, 0.4014, 0.0589], ["O", "8d", 0.2442, 0.3716, 0.4101]], "relaxed_in": "r²SCAN+U (U = 1.7 eV on Mn)", "starting_structure": "a measured one from the Crystallography Open Database"}, "ground_state": {"method": "r²SCAN+U", "program": "dft", "energy_above_hull_meV_per_atom": 0, "band_gap_eV": 3.2, "band_gap_with_spin_orbit_eV": 3.18, "magnetic_order": "antiferromagnetic"}, "notes_on_the_results": {"notes": ["The valence bands are as high at the zone-boundary point k = (0.5, 0, 0.5), to within 0.01 eV.", "The gap with spin–orbit coupling is HSE06's, less the 0.03 eV that the coupling takes from the gap in r²SCAN+U on this structure."]}, "run_times": {"this_property": ["HSE06 single point with band energies (36 atoms, 18 k-points, bands at 3 k-points, spin-polarised): 1.9 min on 16 vCPUs (AMD EPYC)."]}}